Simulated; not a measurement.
{"formula": "In6S7", "space_group": "P2_1/m", "property": "relaxed structure and ground state", "method": {"name": "rVV10", "program": "VASP 6.6.1", "in_general": "The crystal is relaxed with density functional theory in VASP, a plane-wave PAW code, using rVV10, a nonlocal van der Waals functional, with spin. DFT starts from a learned potential's guess (PET-MAD or PET-OMat) where that lies near the starting structure, and from the starting structure too where the guess goes far. A few collinear magnetic orders are tried wherever a moment survives, and the relaxation keeps the starting symmetry unless such an order lowers it. All this is at 0 K, for perfectly ordered crystals, without zero-point energy, spin–orbit coupling or a Hubbard U. VASP gives the energies, forces and stresses, and our own optimiser moves the atoms and the cell, with the stress corrected for the finite cutoff."}, "structure": {"cell": {"a": 9.29, "b": 3.969, "c": 17.418, "beta": 101.85}, "sites": [["In", "2e", 0.0211, 0.25, 0.1052], ["In", "2e", 0.0696, 0.25, 0.624], ["In", "2e", 0.3264, 0.25, 0.9687], ["In", "2e", 0.4716, 0.25, 0.776], ["In", "2e", 0.6458, 0.25, 0.4533], ["In", "2e", 0.8157, 0.25, 0.6885], ["S", "2e", 0.1174, 0.25, 0.8447], ["S", "2e", 0.1654, 0.25, 0.4951], ["S", "2e", 0.2432, 0.25, 0.2268], ["S", "2e", 0.5364, 0.25, 0.0906], ["S", "2e", 0.5562, 0.25, 0.5907], ["S", "2e", 0.7532, 0.25, 0.3224], ["S", "2e", 0.8316, 0.25, 0.9682]], "relaxed_in": "rVV10", "starting_structure": "a measured one from the Crystallography Open Database", "before_relaxation": {"space_group": "P2_1/m", "cell": {"a": 9.09, "b": 3.887, "c": 17.192, "beta": 101.95}, "sites": [["In", "2e", 0.0213, 0.25, 0.1044], ["In", "2e", 0.0662, 0.25, 0.6214], ["In", "2e", 0.3281, 0.25, 0.9682], ["In", "2e", 0.4704, 0.25, 0.7747], ["In", "2e", 0.6447, 0.25, 0.4535], ["In", "2e", 0.8181, 0.25, 0.6889], ["S", "2e", 0.1174, 0.25, 0.8461], ["S", "2e", 0.1654, 0.25, 0.4947], ["S", "2e", 0.2403, 0.25, 0.2283], ["S", "2e", 0.5359, 0.25, 0.0895], ["S", "2e", 0.5562, 0.25, 0.5906], ["S", "2e", 0.7563, 0.25, 0.3257], ["S", "2e", 0.8311, 0.25, 0.9675]]}}, "values": {"volume_Å3_per_atom": 24.17, "density_g_per_cm3": 4.83, "formation_energy_eV_per_atom": -0.572, "band_gap_eV": 0.19, "least_direct_gap_eV": 0.19, "magnetic_order": "none"}, "measured": ["Measured at an unlisted temperature: a = 9.090 Å, b = 3.887 Å, c = 17.192 Å and β = 101.95° (Hogg and Duffin, Acta Crystallographica 23, 111, 1967; COD 2310405). The relaxed volume is 5.8% larger. In the measured cell, the relaxed fractional coordinates put every atom within 0.06 Å of its measured place."], "notes_on_the_results": {"notes": ["Relaxed In₆S₇: space group P2_1/m, 26 atoms in the primitive cell, 24.17 Å³ per atom, 4.83 g/cm³", "Neighbours: In1, In3 and In5 have 6 S at 2.57 to 2.86 Å [InS₆ octahedron, angles 84 to 99°]. In2 has 5 S (1 at 2.58, 2 at 2.62 and 2 at 3.34 Å) and 1 In at 2.81 Å [1 more S at 3.78 Å]. In4 has 7 S at 3.07 to 3.47 Å [1 more S at 3.73 Å]. In6 has 3 S (2 at 2.60 and 1 at 2.65 Å) and 1 In at 2.81 Å [InS₃, with angles of 95 and 100°]. S1 has 3 In (1 at 2.59 and 2 at 2.61 Å). S2 has 5 In (1 at 2.58, 2 at 2.68 and 2 at 3.34 Å). S3 has 5 In (2 at 2.60, 1 at 2.64 and 2 at 3.32 Å). S4 and S6 have 5 In (3 at 2.57 to 2.68 and 2 at 3.07 to 3.12 Å). S5 has 5 In (4 at 2.65 to 2.73 and 1 at 3.47 Å). S7 has 5 In (1 at 2.66, 2 at 2.82 and 2 at 2.86 Å).", "Formation energy: −0.572 eV per atom, from fcc In (space group Fm-3m, not its usual form) and orthorhombic S₈ (space group Fddd).", "Magnetism: no moments survive from a start with parallel spins.", "Band gap (rVV10): 0.19 eV, direct, at the zone-boundary point k = (0, 0, 0.5). Here k is in the reciprocal axes of the conventional cell."]}, "run_times": {"this_calculation": ["The learned potential PET-MAD, first guess at the structure, which DFT may not use (26 atoms): 12 s on 4 vCPUs (Intel Xeon).", "VASP, rVV10 single point (26 atoms, 8 k-points, spin-polarised, light settings): 2.8 min on 32 vCPUs (AMD EPYC).", "The learned potential PET-OMat, finite-difference Hessian to precondition DFT's relaxation, 2 runs (26 atoms): 16 to 20 s each on 4 vCPUs (AMD EPYC).", "VASP, rVV10 relaxation, 2 runs (26 atoms): 14 min (16 k-points, 5 steps) and 14 min (36 k-points, 4 steps) on 32 vCPUs (AMD EPYC).", "VASP, rVV10 single point with band energies (26 atoms, 36 k-points, bands at 99 k-points): 17 min on 32 vCPUs (AMD EPYC).", "Together these used 25 vCPU-hours."]}}